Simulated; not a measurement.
{"series": "Core levels after adsorption of AlMe3 on TiN(111)", "what_changes": "how the surface is ended", "about": "These values are gathered from the members' own records, and the series may have further members that aren't given here. A pair of members is compared in the methods that have both. The methods disagree on it if two put it in opposite orders, each by more than any stated margin, and it's otherwise too close to tell if one is within that margin. Signs are counted likewise. A percentage is null where the mean size is within the margin. Agreement between methods doesn't show that they're right.", "quantities": [{"quantity": "Al 2p3/2 binding energy from the Fermi level, in eV", "methods_and_checks": ["Plane-wave PAW DFT in VASP 6.6.1, as the difference of total energies with and without a core hole, corrected on a surface for the hole's periodic images. Each functional takes the same structure, which r²SCAN+rVV10 in our DFT code relaxed, mostly from a learned potential's proposal. Each element's binding energies are tied to one measured line, so the functionals' agreement on their size shows little, and it's their changes between members that test them. The runs have a frozen core, and on our test molecules r²SCAN's 2p shifts of Al, Si, P and S were on average 6 to 7% larger than all-electron PySCF's, by up to 0.6 eV, and some metals' were off by as large a share or more. A small shift whose initial- and final-state parts nearly cancel can be off by a larger one. A member with unlike atoms of an element gives the sort that its note names. Unless the quantity names an element, that atom can be of another element from one member to the next, as the one that binds comes first. Outside metals each face has its own zero, its vacuum level, so a change of binding energy between faces includes that of their potentials, and spectra wouldn't show it as it stands. Members can differ in their site and coverage, and their own records have the known errors."], "members": [{"member": "TiN(111), with a full layer of NH in the places of the next N", "note": "2p3/2 of Al in AlMe3, bonded to 3 C, and to N of the surface; its own record has a doubt; its sort is unchecked against measurements. With a hole in every cell the work function is under 2 eV, so the species probably draws too many electrons.", "r²SCAN": 72.68, "RPBE": 72.62, "PBEsol": 72.54}, {"member": "TiN(111), with a full layer of O in the places of the next N, and H on one O in three", "note": "2p3/2 of Al in AlMe3, bonded to 3 C, and to O of the surface; its sort is unchecked against measurements", "r²SCAN": 72.7, "RPBE": 72.69, "PBEsol": 72.58}], "agreement": {"margin": 0.1, "all methods": {"on_each_member's_sign": {"agree": 2, "disagree": 0}, "on_each_pair's_order": {"agree": 0, "disagree": 0, "too_close_to_tell": 1}}, "RPBE against r²SCAN": {"on_each_member's_sign": {"agree": 2, "disagree": 0}, "on_each_pair's_order": {"agree": 0, "disagree": 0, "too_close_to_tell": 1}, "mean_difference": -0.035, "mean_absolute_difference_as_percent_of_the_mean_size": 0.0, "mean_absolute_difference_in_changes_between_members_as_percent_of_their_mean_size": null}, "PBEsol against r²SCAN": {"on_each_member's_sign": {"agree": 2, "disagree": 0}, "on_each_pair's_order": {"agree": 0, "disagree": 0, "too_close_to_tell": 1}, "mean_difference": -0.13, "mean_absolute_difference_as_percent_of_the_mean_size": 0.2, "mean_absolute_difference_in_changes_between_members_as_percent_of_their_mean_size": null}}}, {"quantity": "shift from free AlMe3's Al bonded to 3 C, in eV", "methods_and_checks": ["Plane-wave PAW DFT in VASP 6.6.1, as the difference of total energies with and without a core hole, corrected on a surface for the hole's periodic images. Each functional takes the same structure, which r²SCAN+rVV10 in our DFT code relaxed, mostly from a learned potential's proposal. Each element's binding energies are tied to one measured line, so the functionals' agreement on their size shows little, and it's their changes between members that test them. The runs have a frozen core, and on our test molecules r²SCAN's 2p shifts of Al, Si, P and S were on average 6 to 7% larger than all-electron PySCF's, by up to 0.6 eV, and some metals' were off by as large a share or more. A small shift whose initial- and final-state parts nearly cancel can be off by a larger one. A member with unlike atoms of an element gives the sort that its note names. Unless the quantity names an element, that atom can be of another element from one member to the next, as the one that binds comes first. Outside metals each face has its own zero, its vacuum level, so a change of binding energy between faces includes that of their potentials, and spectra wouldn't show it as it stands. Members can differ in their site and coverage, and their own records have the known errors."], "members": [{"member": "TiN(111), with a full layer of NH in the places of the next N", "note": "2p3/2 of Al in AlMe3, bonded to 3 C, and to N of the surface; counted from free AlMe3's Al bonded to 3 C; its own record has a doubt; its sort is unchecked against measurements. With a hole in every cell the work function is under 2 eV, so the species probably draws too many electrons.", "r²SCAN": -4.23, "RPBE": -4.28, "PBEsol": -4.23}, {"member": "TiN(111), with a full layer of O in the places of the next N, and H on one O in three", "note": "2p3/2 of Al in AlMe3, bonded to 3 C, and to O of the surface; counted from free AlMe3's Al bonded to 3 C; its sort is unchecked against measurements", "r²SCAN": -3.16, "RPBE": -3.24, "PBEsol": -3.18}], "agreement": {"margin": 0.1, "all methods": {"on_each_member's_sign": {"agree": 2, "disagree": 0}, "on_each_pair's_order": {"agree": 1, "disagree": 0}}, "RPBE against r²SCAN": {"on_each_member's_sign": {"agree": 2, "disagree": 0}, "on_each_pair's_order": {"agree": 1, "disagree": 0}, "mean_difference": -0.065, "mean_absolute_difference_as_percent_of_the_mean_size": 1.8, "mean_absolute_difference_in_changes_between_members_as_percent_of_their_mean_size": 2.8}, "PBEsol against r²SCAN": {"on_each_member's_sign": {"agree": 2, "disagree": 0}, "on_each_pair's_order": {"agree": 1, "disagree": 0}, "mean_difference": -0.01, "mean_absolute_difference_as_percent_of_the_mean_size": 0.3, "mean_absolute_difference_in_changes_between_members_as_percent_of_their_mean_size": 1.9}}}, {"quantity": "C 1s binding energy from the Fermi level, in eV", "methods_and_checks": ["Plane-wave PAW DFT in VASP 6.6.1, as the difference of total energies with and without a core hole, corrected on a surface for the hole's periodic images. Each functional takes the same structure, which r²SCAN+rVV10 in our DFT code relaxed, mostly from a learned potential's proposal. Each element's binding energies are tied to one measured line, so the functionals' agreement on their size shows little, and it's their changes between members that test them. The runs have a frozen core, and on our test molecules r²SCAN's 2p shifts of Al, Si, P and S were on average 6 to 7% larger than all-electron PySCF's, by up to 0.6 eV, and some metals' were off by as large a share or more. A small shift whose initial- and final-state parts nearly cancel can be off by a larger one. A member with unlike atoms of an element gives the sort that its note names. Unless the quantity names an element, that atom can be of another element from one member to the next, as the one that binds comes first. Outside metals each face has its own zero, its vacuum level, so a change of binding energy between faces includes that of their potentials, and spectra wouldn't show it as it stands. Members can differ in their site and coverage, and their own records have the known errors."], "members": [{"member": "TiN(111), with a full layer of NH in the places of the next N", "note": "1s of C in AlMe3, bonded to 3 H and Al; its own record has a doubt; its sort is unchecked against measurements. With a hole in every cell the work function is under 2 eV, so the species probably draws too many electrons.", "r²SCAN": 283.72, "RPBE": 283.74, "PBEsol": 283.76}, {"member": "TiN(111), with a full layer of O in the places of the next N, and H on one O in three", "note": "1s of C in AlMe3, bonded to 3 H and Al; its own record has a doubt; its sort is unchecked against measurements. With a hole in every cell the work function is under 2 eV, so the species probably draws too many electrons.", "r²SCAN": 283.57, "RPBE": 283.67, "PBEsol": 283.64}], "agreement": {"margin": 0.1, "all methods": {"on_each_member's_sign": {"agree": 2, "disagree": 0}, "on_each_pair's_order": {"agree": 0, "disagree": 0, "too_close_to_tell": 1}}, "RPBE against r²SCAN": {"on_each_member's_sign": {"agree": 2, "disagree": 0}, "on_each_pair's_order": {"agree": 0, "disagree": 0, "too_close_to_tell": 1}, "mean_difference": 0.06, "mean_absolute_difference_as_percent_of_the_mean_size": 0.0, "mean_absolute_difference_in_changes_between_members_as_percent_of_their_mean_size": 53.3}, "PBEsol against r²SCAN": {"on_each_member's_sign": {"agree": 2, "disagree": 0}, "on_each_pair's_order": {"agree": 1, "disagree": 0}, "mean_difference": 0.055, "mean_absolute_difference_as_percent_of_the_mean_size": 0.0, "mean_absolute_difference_in_changes_between_members_as_percent_of_their_mean_size": 20.0}}}, {"quantity": "shift from free AlMe3's C bonded to 3 H and Al, in eV", "methods_and_checks": ["Plane-wave PAW DFT in VASP 6.6.1, as the difference of total energies with and without a core hole, corrected on a surface for the hole's periodic images. Each functional takes the same structure, which r²SCAN+rVV10 in our DFT code relaxed, mostly from a learned potential's proposal. Each element's binding energies are tied to one measured line, so the functionals' agreement on their size shows little, and it's their changes between members that test them. The runs have a frozen core, and on our test molecules r²SCAN's 2p shifts of Al, Si, P and S were on average 6 to 7% larger than all-electron PySCF's, by up to 0.6 eV, and some metals' were off by as large a share or more. A small shift whose initial- and final-state parts nearly cancel can be off by a larger one. A member with unlike atoms of an element gives the sort that its note names. Unless the quantity names an element, that atom can be of another element from one member to the next, as the one that binds comes first. Outside metals each face has its own zero, its vacuum level, so a change of binding energy between faces includes that of their potentials, and spectra wouldn't show it as it stands. Members can differ in their site and coverage, and their own records have the known errors."], "members": [{"member": "TiN(111), with a full layer of NH in the places of the next N", "note": "1s of C in AlMe3, bonded to 3 H and Al; counted from free AlMe3's C bonded to 3 H and Al; its own record has a doubt; its sort is unchecked against measurements. With a hole in every cell the work function is under 2 eV, so the species probably draws too many electrons.", "r²SCAN": -3.31, "RPBE": -3.31, "PBEsol": -3.25}, {"member": "TiN(111), with a full layer of O in the places of the next N, and H on one O in three", "note": "1s of C in AlMe3, bonded to 3 H and Al; counted from free AlMe3's C bonded to 3 H and Al; its own record has a doubt; its sort is unchecked against measurements. With a hole in every cell the work function is under 2 eV, so the species probably draws too many electrons.", "r²SCAN": -2.4, "RPBE": -2.42, "PBEsol": -2.34}], "agreement": {"margin": 0.1, "all methods": {"on_each_member's_sign": {"agree": 2, "disagree": 0}, "on_each_pair's_order": {"agree": 1, "disagree": 0}}, "RPBE against r²SCAN": {"on_each_member's_sign": {"agree": 2, "disagree": 0}, "on_each_pair's_order": {"agree": 1, "disagree": 0}, "mean_difference": -0.01, "mean_absolute_difference_as_percent_of_the_mean_size": 0.4, "mean_absolute_difference_in_changes_between_members_as_percent_of_their_mean_size": 2.2}, "PBEsol against r²SCAN": {"on_each_member's_sign": {"agree": 2, "disagree": 0}, "on_each_pair's_order": {"agree": 1, "disagree": 0}, "mean_difference": 0.06, "mean_absolute_difference_as_percent_of_the_mean_size": 2.1, "mean_absolute_difference_in_changes_between_members_as_percent_of_their_mean_size": 0.0}}}]}